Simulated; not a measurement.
{"series": "cyclo[CCCH2CH2CHCHCH2CH]*, on the clean faces of conductors", "what_changes": "the face", "about": "These values are gathered from the members' own records, and the series may have further members that aren't given here. A pair of members is compared in the methods that have both. The methods disagree on it if two put it in opposite orders, each by more than any stated margin, and it's otherwise too close to tell if one is within that margin. Signs are counted likewise. A percentage is null where the mean size is within the margin. Agreement between methods doesn't show that they're right.", "quantities": [{"quantity": "the energy of 8 CH4(g) → cyclo[CCCH2CH2CHCHCH2CH]* + 11.5 H2(g), in eV", "methods_and_checks": ["Plane-wave PAW DFT. rev-vdW-DF2 made the structures and vibrations, from starts that learned potentials proposed, and r²SCAN+rVV10, optB88-vdW and RPBE are single points on those structures. optB88-vdW is close kin to rev-vdW-DF2, so their agreement shows little, and RPBE has no dispersion, so it binds large fragments too weakly. A star marks what is adsorbed. Each fragment is alone in its cell on a clean face, where a film that grows is crowded and rough. Energies are electronic, with no zero-point energy unless they say so. Against 9 binding energies of H, O and small molecules on Ru, Rh and Ir, derived from measurements, the mean absolute error was 0.33 eV (29% of the mean size) in rev-vdW-DF2, 0.49 (43%) in r²SCAN+rVV10, 0.33 (29%) in optB88-vdW and 0.29 (25%) in RPBE. In rev-vdW-DF2, all of them were too strong. RPBE's error is mostly that of NH₃ and two alkanes, which it binds too weakly or not at all. In rev-vdW-DF2, 7 differences between them of over 0.2 eV (0.61 on average) were 25% off, and 100% had the right sign. So rev-vdW-DF2 missed our pass mark (0.2 eV and 25%, with differences under 50% off and 85% right in sign). Trends between faces are barely tested. No measured case had a halogen, a precursor or a large ligand, or was on Mo or a compound."], "members": [{"member": "Rh(211)", "rev-vdW-DF2": 6.27, "r²SCAN+rVV10": 6.93, "optB88-vdW": 6.4, "RPBE": 9.36}, {"member": "Ru(0001)", "rev-vdW-DF2": 6.36, "r²SCAN+rVV10": 7.12, "optB88-vdW": 6.62, "RPBE": 9.57}], "agreement": {"margin": 0.05, "all methods but RPBE": {"on_each_member's_sign": {"agree": 2, "disagree": 0}, "on_each_pair's_order": {"agree": 1, "disagree": 0}}, "all methods": {"on_each_member's_sign": {"agree": 2, "disagree": 0}, "on_each_pair's_order": {"agree": 1, "disagree": 0}}, "r²SCAN+rVV10 against rev-vdW-DF2": {"on_each_member's_sign": {"agree": 2, "disagree": 0}, "on_each_pair's_order": {"agree": 1, "disagree": 0}, "mean_difference": 0.71, "mean_absolute_difference_as_percent_of_the_mean_size": 11.2, "mean_absolute_difference_in_changes_between_members_as_percent_of_their_mean_size": 111.1}, "optB88-vdW against rev-vdW-DF2": {"on_each_member's_sign": {"agree": 2, "disagree": 0}, "on_each_pair's_order": {"agree": 1, "disagree": 0}, "mean_difference": 0.195, "mean_absolute_difference_as_percent_of_the_mean_size": 3.1, "mean_absolute_difference_in_changes_between_members_as_percent_of_their_mean_size": 144.4}, "RPBE against rev-vdW-DF2": {"on_each_member's_sign": {"agree": 2, "disagree": 0}, "on_each_pair's_order": {"agree": 1, "disagree": 0}, "mean_difference": 3.15, "mean_absolute_difference_as_percent_of_the_mean_size": 49.9, "mean_absolute_difference_in_changes_between_members_as_percent_of_their_mean_size": 133.3}}}]}